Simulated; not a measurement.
{"material": "Ce(111) on YB-ended YB₂(11−21) (aluminium diboride structure)", "family": "metal films on borides", "design": {"metal": "Ce(111)", "substrate": "YB2(11-21):YB"}, "method": "The DFT code. r²SCAN+rVV10 with PAW at 450 eV, with spin where the film is Fe, Co, Ni or Cr. A film of four planes (six for Ga, Sb and Bi) is strained to share a cell with the ceramic's slab, usually of up to 140 atoms. PET-MAD picks the best of 16 placings, and DFT relaxes the ceramic's upper half and the film's two nearest planes, with the rest of the film rigid. Each material's crystal and surface energy were calculated once beforehand, and aren't among a design's timed runs.", "check_against_measurements": {"summary": "The work of adhesion was compared with published wetting, mostly read at second hand (Samsonov 1973, Passerone 2006 and 2007, and others). Nearly all is of liquid drops, whose works were divided by 0.78, the median ratio of the liquids' measured tensions to the calculated surface energies. On 18 pairs, changes were 1.21 J/m² off, against 1.36 for predicting none. All 18 were calculated to wet fully, though 13 were measured at over 90°, perhaps on oxidised faces. Each value is then twice the metal's surface energy, whatever the substrate. With one disputed pair, Cu on TiB₂, the method is no better than predicting no change. The height is unchecked. Those pairs are all on TiB₂, ZrB₂ and HfB₂, so the other borides are unchecked, as are films of Sb, Bi and compounds.", "properties": {"work of adhesion": {"bar": "missed, with an error in a change of 1.21 J/m² where at most 0.45 was allowed, and 55% of signs right where 80% were needed", "least_change_taken_as_resolved": "1.3 J/m²"}}}, "no_result": "A structure did not settle.", "run_times": ["search of a film's placings with PET-MAD (112 atoms): 87 s on 16 vCPUs (AMD EPYC).", "r²SCAN+rVV10 relaxation of a slab, 8 runs (40 to 112 atoms): 1,605 to 6,120 s each on 16 vCPUs (AMD EPYC, Intel Xeon).", "r²SCAN+rVV10 relaxation of a slab (72 atoms): 89 s on 16 vCPUs (Intel Xeon)."]}